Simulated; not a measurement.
{"formula": "Tl2F5", "space_group": "C2/c", "property": "electric field gradients and quadrupole couplings", "method": {"name": "r²SCAN", "program": "dft", "known_error": "In our tests on 74 crystals, 83 quadrupole couplings of various elements lay typically 10% from the measured ones, and within 25% four times in five, though small ones can be far off."}, "notes": ["The gradients are for atoms at rest. Vzz is the tensor's principal value of largest size. A site's number counts its element's sites in the structure's order.", "Spin–orbit coupling is left out, which can move the gradients at and beside Tl. In our tests it moved some heavy elements' by next to nothing, and Bi's in Bi₂Se₃ by over half.", "We haven't compared a gradient at Tl with measurement, so the known error doesn't cover it."], "caution": "Some of these results are doubtful; see the notes after them.", "values": {"sites": {"Tl": {"Vzz_1e21_V_per_m2": 9.05, "asymmetry": 0.51}, "F1": {"Vzz_1e21_V_per_m2": 4.63, "asymmetry": 0.4, "Vzz_axis": "at 24° to its shortest bond (to Tl)"}, "F2": {"Vzz_1e21_V_per_m2": 11.2, "asymmetry": 0.65, "Vzz_axis": "at 21° to its shortest bond (to Tl)"}, "F3": {"Vzz_1e21_V_per_m2": -10.4, "asymmetry": 0.26, "Vzz_axis": "at 89° to its shortest bond (to Tl)"}}}, "structure": {"cell": {"a": 12.773, "b": 5.213, "c": 5.945, "beta": 100.51}, "sites": [["Tl", "8f", 0.1163, 0.2268, 0.0899], ["F", "4e", 0, 0.9303, 0.25], ["F", "8f", 0.085, 0.3886, 0.4231], ["F", "8f", 0.2153, 0.0762, 0.8276]], "relaxed_in": "r²SCAN", "starting_structure": "a calculated one from the Alexandria database"}, "ground_state": {"method": "r²SCAN", "program": "dft", "energy_above_hull_meV_per_atom": 69, "magnetic_order": "none"}, "notes_on_the_results": {"notes": ["By Löwdin's projections, F1's p orbital along the axis of Vzz holds 1.81 electrons, and the two across it 1.87 each on average; F2's p orbital along the axis of Vzz holds 1.74 electrons, and the two across it 1.91 each on average; F3's p orbital along the axis of Vzz holds 1.96 electrons, and the two across it 1.80 each on average. These counts move charge from anions to cations, so they compare only between sites with like neighbours, and to about 0.03 electron. In our tests an imbalance of under 0.2 electron followed the gradient poorly.", "At Tl, a coarser mesh of k-points may change the gradient by up to a quarter, or by 0.04 × 10²¹ V/m² where it is small.", "The remaining notes are on the crystal's structure and ground state.", "The crystal lies 69 meV per atom above another structure of this formula, one built by analogy with a form of TlY₃F₁₀, in space group P6_3mc.", "In our runs, under 1% of the halogen-rich crystals that began from a measured structure were metals without moments. So the real crystal may distort, split its valences or take moments, and have a gap, though HSE06 seldom opened one in such a metal's own structure."]}, "run_times": {"this_property": ["r²SCAN single point with electric field gradients, 2 runs (14 atoms): 9 s (480 k-points) and 24 s (1,152 k-points) on 16 vCPUs (Intel Xeon).", "r²SCAN single point (14 atoms, 480 k-points): 16 s on 16 vCPUs (Intel Xeon).", "Together these used 13 vCPU-minutes."]}}